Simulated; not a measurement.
{"formula": "Sc5GaSi2", "space_group": "I4/mcm", "property": "Bader charges", "method": {"name": "r²SCAN, with Bader's analysis of an all-electron density by linearised augmented plane waves (LAPW), on the structure that was relaxed by PAW", "program": "The DFT code, after a first analysis in the DFT code", "known_error": "LAPW is used since a first analysis by PAW showed a very flat density between the atoms. There a small change of the density can create, remove or multiply the electrons outside the atoms, and the DFT code warns that even a small error or strain can change an atom's charge by over 1 e. We give no figure for LAPW's own error, and these values are for one functional, one volume and one k-mesh, and for its default basis. A larger basis can still change or remove a faint maximum."}, "notes": ["Sites are numbered by element in the order of the structure's list, and are given only where an element's atoms differ by 0.05 e or more.", "A Bader charge is not an oxidation state: in a salt it's usually smaller, and in an alloy it also counts how the atoms share the space.", "Our own script averages the atoms' charges, and gives any maximum of the density on a bond between two like atoms of a non-metal or metalloid to those atoms.", "Electrons between the atoms, as in an electride, count as an atom's unless the density has a maximum there."], "caution": "The crystal's structure or ground state is in some doubt; see the notes after the results.", "values": {"mean_charges_e": {"Sc": 1.36, "Ga": -2.56, "Si": -2.08}, "charges_of_unlike_sites_e": {"Sc1": 1.42, "Sc2": 1.34}, "mean_basin_volumes_Å3": {"Sc": 13.4, "Ga": 36.4, "Si": 27.9}, "electrons_outside_the_atoms_per_formula_unit": 0.07}, "structure": {"cell": {"a": 7.091, "c": 12.735}, "sites": [["Sc", "4c", 0, 0, 0], ["Sc", "16l", 0.1685, 0.6685, 0.1437], ["Ga", "4a", 0, 0, 0.25], ["Si", "8h", 0.3727, 0.8727, 0]], "relaxed_in": "r²SCAN", "starting_structure": "a calculated one from the Alexandria database"}, "ground_state": {"method": "r²SCAN", "program": "dft", "energy_above_hull_meV_per_atom": 29, "magnetic_order": "ferromagnetic", "kind_of_order_is_decided_in_this_method": false}, "notes_on_the_results": {"notes": ["The density has maxima away from the nuclei, whose 0.07 electrons per formula unit belong to no atom.", "Those maxima are faint: on the way to a nearby nucleus the density falls by at most 0.21%. The charges of a formula unit's atoms add up to the electrons outside the atoms, and so depend on them too.", "No other run in this record confirms LAPW's figures.", "The LAPW run was spin-polarised, and its cell of 16 atoms ended with an absolute magnetisation of 0.85 μB, for the first analysis's 0.82. Its warning lost_moment compares with the moments that it began with.", "The remaining notes are on the crystal's structure and ground state.", "The magnetic order is undecided, since a rougher run with opposed spins, which are slight within the atomic spheres, ended near or below parallel spins and wasn't followed up. DFT often gives a metal weak moments that the real one lacks, so this one's may not be real."]}, "run_times": {"this_property": ["r²SCAN single point with Bader charges (16 atoms, 288 k-points, spin-polarised): 39 s on 16 vCPUs (AMD EPYC).", "r²SCAN all-electron LAPW single point with Bader charges (16 atoms, 288 k-points, spin-polarised): 12 min on 4 vCPUs (Intel Xeon).", "Together these used 57 vCPU-minutes."]}}